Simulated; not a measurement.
{"formula": "Sr6Bi2SbP", "space_group": "P2_1/c", "property": "band gap under pressure", "method": {"name": "r²SCAN+rVV10, from cells of slightly less and more volume with the shape and atoms relaxed, at 0 K", "program": "dft", "known_error": "In our tests of r²SCAN on nine mostly stiff crystals without moments, the gap's dE/d ln V was on average 1.0 eV from the measured one and its dE/dP 7 meV per GPa, though a soft crystal's error per GPa can be many times that."}, "notes": ["The slopes leave out spin–orbit coupling, which can change them.", "The remaining notes are on the crystal's structure and ground state.", "Without spin–orbit coupling, the gap in r²SCAN+rVV10 of a compound of Pb, Bi or Po can be far wider than the real one, as it is in PbTe and Bi₂Te₃.", "With spin–orbit coupling a gap in r²SCAN+rVV10 is usually too narrow, so it needn't be nearer the real one than the gap without."], "values": {"gap_slope_with_pressure_meV_per_GPa": 52.7, "gap_slope_with_log_volume_eV": -1.6, "least_direct_gap_slope_with_log_volume_eV": -1.6, "hydrostatic_bulk_modulus_GPa": 30.3}, "structure": {"cell": {"a": 8.026, "b": 8.592, "c": 13.94, "beta": 124.91}, "sites": [["Sr", "4e", 0.1341, 0.182, 0.438], ["Sr", "4e", 0.2558, 0.7004, 0.4325], ["Sr", "4e", 0.3921, 0.0618, 0.2594], ["Bi", "4e", 0.2242, 0.0768, 0.7485], ["Sb", "2a", 0, 0, 0], ["P", "2d", 0.5, 0, 0.5]], "relaxed_in": "r²SCAN+rVV10", "starting_structure": "a calculated one from the Alexandria database"}, "ground_state": {"method": "r²SCAN+rVV10", "program": "dft", "energy_above_hull_meV_per_atom": 45, "band_gap_eV": 0.95, "band_gap_with_spin_orbit_eV": 0.74, "magnetic_order": "none"}, "notes_on_the_results": {"notes": ["With 2% less and more volume (steps of 0.02 in ln V), and the shape and atoms relaxed, the pressure changes by +0.63 and −0.58 GPa, which is a bulk modulus of 30.3 GPa. Each 1% of volume changes a by 0.38%, b by 0.18% and c by 0.44%, and the angles too.", "The r²SCAN+rVV10 gap changes by +30 meV when squeezed and by −34 meV when stretched, so dE/d ln V is −1.60 eV and dE/dP is 52.7 meV per GPa.", "The gap stays direct, so the least direct gap has nearly the same slope."]}, "run_times": {"this_property": ["r²SCAN+rVV10 relaxation in a fixed cell, 9 runs (20 atoms, 60 k-points): from 15 s (1 step) to 78 s (3 steps) on 16 vCPUs, summing to 5.0 min.", "r²SCAN+rVV10 single point with band energies, 3 runs (20 atoms, 36 k-points, bands at 21 k-points): 10 to 19 s each on 16 vCPUs, summing to 42 s.", "Together these used 91 vCPU-minutes."]}}